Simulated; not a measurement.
{"formula": "TaVW2", "space_group": "F-43m", "property": "plasma frequency and Fermi velocity", "method": {"name": "r²SCAN", "program": "The DFT code and BoltzTraP2 26.3.1", "known_error": "In our tests on 28 metals, its plasma frequencies missed the measured ones by 13% in the median and were mostly too high, most of all in the magnets Fe and FeSn, at 1.7 and 2.6 times the measured."}, "notes": ["BoltzTraP2 interpolated the bands from 120 irreducible k-points. The sums over the Fermi surface are at 300 K, without spin–orbit coupling. The plasma frequency is Drude's, unscreened. All electrons are taken to have one mean free path λ, which isn't calculated. Correlations that make electrons heavier are left out."], "structure": {"cell": {"a": 6.309}, "sites": [["Ta", "4a", 0, 0, 0], ["V", "4c", 0.25, 0.25, 0.25], ["W", "4b", 0.5, 0.5, 0.5], ["W", "4d", 0.75, 0.75, 0.75]], "relaxed_in": "r²SCAN", "starting_structure": "a calculated one from the Open Quantum Materials Database"}, "values": {"plasma_frequency_eV": 7.44, "rms_fermi_velocity_1e5_m_per_s": 6.18, "resistivity_times_mean_free_path_1e-16_ohm_m2": 6.18}, "ground_state": {"method": "r²SCAN", "program": "dft", "energy_above_hull_meV_per_atom": 62, "magnetic_order": "none"}, "notes_on_the_results": {"notes": ["On their own k-mesh, these sums have 0.87 states per eV and atom at the Fermi level."]}, "run_times": {"this_property": ["r²SCAN single point with band energies, 3 runs (4 atoms, 9×9×9 k-mesh): from 5 s (bands at 56 k-points) to 10 s (bands at 320 k-points) on 4 vCPUs (AMD EPYC), summing to 21 s.", "BoltzTraP2, band interpolation and Boltzmann transport, 2 runs (4 atoms, 5 bands): 13 s (120 irreducible k-points) and 14 s (56 irreducible k-points) on 4 vCPUs (Intel Xeon).", "Together these used 3.2 vCPU-minutes."]}}